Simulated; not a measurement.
{"formula": "InP", "space_group": "P6_3mc", "property": "point defect", "of": {"defect": "interstitial In"}, "method": {"name": "DD-RSH-CAM supercell at one k-point, with the atoms held where r²SCAN+rVV10 left them after a search in PBEsol, and corrected for its size", "program": "VASP 6.6.1, with our DFT code for the band gap and the permittivities, and pydefect 0.10.1 for the correction", "known_error": "This sort of defect wasn't checked systematically, but donors' levels deeper than 0.1 eV were 0.4 eV from measured ones on average, and anion vacancies' 0.2 eV."}, "notes": ["Charges from +3 to −3 were calculated, in a supercell of 48 atoms whose images lie 10.8 Å apart. There, at one mean-value k-point, away from Γ, VASP relaxed 21 defect structures with PBEsol, and then, with r²SCAN+rVV10, the best at each charge that the defect held. A relaxation stops, often at its first step in the second functional, once it is predicted to gain under 4 meV more in the first or 8 meV in the second, and that gain is counted. One that runs out of steps may have up to 50 meV left. The size correction (after Kumagai and Oba) uses a static permittivity of 11.8 to 12.5 by axis.", "VASP then ran DD-RSH-CAM on four of the defect's structures and on the perfect cell, with the atoms held. Those are the states that were stable in r²SCAN or might become so, and the hybrid hasn't tested any other charge. The valence-band top is the perfect cell's highest level, moved by r²SCAN's step from its k-point to the true top, and the gap of 1.5 eV is DD-RSH-CAM's by our DFT code. DD-RSH-CAM's share of exact exchange falls from 100% at short range to 11% at long range, which is the inverse of the crystal's electronic permittivity, and is half way between at 0.4 Å.", "Each charge's spin was chosen in PBEsol, at a k-point that splits degenerate levels, so a higher one may be the true one. Only the nearest neighbours are listed, so longer bonds may be left out.", "A shallow level's depth isn't the hybrid's own, since the model takes its mass and permittivity from the study in r²SCAN.", "The remaining notes are on the crystal's structure and ground state.", "The gap in r²SCAN+rVV10 is typically 20 to 30% too narrow, by our tests."], "caution": "Some of these results are doubtful; see the notes after them.", "values": {"host_band_gap_eV": 1.54, "stable_charges": [3, 2, 1, 0], "transition_levels": [{"charges": "+3/+2", "above_valence_band_eV": 0.03, "below_conduction_band_eV": 1.51}, {"charges": "+2/+1", "above_valence_band_eV": 0.39, "below_conduction_band_eV": 1.15}, {"charges": "+1/0", "above_valence_band_eV": 1.54, "below_conduction_band_eV": 0.0, "kind": "shallow donor"}]}, "structure": {"cell": {"a": 4.155, "c": 6.82}, "sites": [["In", "2b", "1/3", "2/3", 0], ["P", "2b", "1/3", "2/3", 0.3745]], "relaxed_in": "r²SCAN+rVV10", "starting_structure": "a calculated one from the Open Quantum Materials Database"}, "ground_state": {"method": "r²SCAN+rVV10", "program": "our DFT code", "energy_above_hull_meV_per_atom": 0, "magnetic_order": "none"}, "notes_on_the_results": {"notes": ["As the Fermi level rises through the gap, the defect's charge goes from +3 to +2, then +1, then 0. (+3/+2) lies 0.03 eV above the valence-band top and 1.51 eV below the conduction-band bottom. (+2/+1) lies 0.39 eV above the valence-band top and 1.15 eV below the conduction-band bottom. (+1/0) is shallow: no deeper state of its electron was found, and a hydrogen-like model with a calculated band mass of 0.1 free-electron masses binds it by under 0.01 eV. No negative state was found to be stable in the gap.", "Counting from the valence-band top, the study from r²SCAN+rVV10's energies, in HSE06's gap of 1.5 eV, has (+2/+1) at 0.25 eV; (+1/0) shallow, under 0.01 eV from the conduction-band bottom by a hydrogen-like model. That puts (+2/+1) 1.23 eV below HSE06's conduction-band bottom.", "At a charge of +3, it has 6 P at 2.66 to 3.21 Å and 3 In at 2.96 to 3.03 Å. At a charge of +2, with one unpaired electron and 42% of the atoms' spin on one In, it has 6 P at 2.73 to 3.16 Å and 3 In at 2.95 to 2.99 Å. At a charge of +1, it has 6 P at 2.78 to 3.13 Å and 6 In at 2.93 to 3.35 Å.", "At a charge of −3 at least one starting structure didn't settle, or rearranged the whole cell, and is left out. That near the valence-band top, and at so high a charge, (+3/+2) may not lie in the gap at all, given the error of the correction for the cell's size.", "Another form of this crystal is 5 meV per atom lower, so this one may be unstable to a distortion that this supercell can't hold."]}, "run_times": {"this_property": ["Our DFT code, r²SCAN DFPT permittivity and Born charges with their ground state (4 atoms, 320 k-points, 847-point k-mesh for the density and further k-points of its own for the field's response): 66 s on 4 vCPUs (AMD EPYC).", "Our DFT code, RPA@r²SCAN dielectric matrix at one q-point with its ground state (4 atoms, 2×2×2 k-mesh, 915 empty bands, 150 eV screening cutoff): 6 s on 16 vCPUs (AMD EPYC).", "Our DFT code, DD-RSH-CAM single point (4 atoms, 196 k-points): 14 s on 16 vCPUs (AMD EPYC).", "Our DFT code, r²SCAN single point, 2 runs (4 atoms): 5 s (144 k-points) and 6 s (486 k-points) on 4 vCPUs (AMD EPYC).", "Our DFT code, r²SCAN single point with band energies, 3 runs (4 atoms): from 6 s (245 k-points, bands at 4 k-points) to 9 s (144 k-points, bands at 3 k-points) on 4 vCPUs, summing to 23 s.", "Our DFT code, HSE06 single point (4 atoms, 196 k-points): 13 s on 16 vCPUs (AMD EPYC).", "Our DFT code, r²SCAN DFPT Γ-point phonons, permittivity and Born charges with their ground state (4 atoms, 320 k-points, 847-point k-mesh for the density and further k-points of its own for the field's response): 73 s on 4 vCPUs (AMD EPYC).", "pydefect, finite-size charge corrections, 28 runs: 1 to 3 s each on 4 vCPUs, summing to 63 s.", "Its runs, timed or not, include those on the perfect crystal, and the semilocal search for the defect's structures."]}}